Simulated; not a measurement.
{"subject": "Segregation of N to the coincidence interface of Cu(111) with Ta-terminated WC-type TaN(0001)", "series": ["Guests at the coincidence interface of Cu(111) with Ta-terminated WC-type TaN(0001), in which the guest changes", "N at the interfaces of Cu (fcc), in which the other material or the faces that meet changes"], "method": "Plane-wave PAW r²SCAN, at a cutoff of 510 eV, with no spin–orbit coupling, zero-point energy or entropy. The periodic cell has 147 sites and one guest for every 0.66 nm² of the interface, 8.8 Å from its images. Its size is fixed, and its second interface, whose atoms are held, is 14.7 Å away across the Cu. The learned potential PET-MAD proposed forms at the interface from 48 starts. r²SCAN relaxed 6 of those forms, mostly the likeliest to be lowest. The perfect crystal, in a cell of 108 sites, was searched likewise. The starts had the guest both on sites and in holes, and an atom that it replaces goes to the perfect crystal. A guest beside a vacancy wasn't tried, and a large one may lie lower there. Nor was it tried on the sites of the TaN or inside that, where it may lie lower. Relaxations ran to 0.015 eV/Å, looser than the program's default, on 6 k-points with a Gaussian smearing of 0.25 eV. Each energy is a single point on 33 k-points, at a smearing of 0.15 eV, with a search for lower electronic states, extrapolated to no smearing. In those the program solves a few k-points and interpolates to the rest, which isn't its default, and the search's trials take a coarser mesh. The other cells' meshes are about as dense. The other methods are such single points on r²SCAN's lowest structures, scaled to their own volume of Cu: PBEsol (480 eV, lengths × 0.9964) and RPBE (480 eV, lengths × 1.0269). Neighbours are an element's atoms up to 1.25 times as far as its nearest. A segregation energy is a form's energy less that of the guest's lowest form in the perfect crystal, so a negative one means that the interface binds it. Whether the guest would dissolve or precipitate isn't tested.", "known_errors": "In our tests on 6 cases at interfaces, twice the area moved the lowest segregation energy by 0.04 eV on average (8% of the mean size, and at most 0.11 eV), and the change in the work of separation by 0.07 eV on average (8% of the mean size, and at most 0.18 eV). Harder searches on other potentials found a form over 0.05 eV lower, in the bulk or at the interface, in none of 20 random cases, and on the faces in 4 of 20. None of those tests had a compound wire or SiO2. ", "lab_check": "Too few measurements could be compared to pass or fail our segregation energies at interfaces. Against the only one, a loosely measured enthalpy at Al's interface with Al₂O₃, r²SCAN bound the guest too weakly, by 57% of the measured size.", "clean_interface": {"method": "r²SCAN", "surface_cells_of_wire_and_partner": [4, 3], "angle_between_their_shortest_lattice_vectors_deg": 30.0, "wire_strain_percent": 0, "partner_principal_strains_percent": [-0.6, -0.6], "wire_thickness_A": 14.7, "partner_thickness_A": 11.0, "wire_atoms_in_a_full_layer": 12, "wire_atoms_added_at_the_interface": 0, "wires_outer_layers": [{"atoms": 12, "spacing_from_the_partners_first_layer_A": 2.31}], "pairs_across_the_interface": {"Cu-N": {"shortest_A": 3.84}, "Cu-Ta": {"shortest_A": 2.54, "within_3.62_A": {"pairs_per_nm2": 54.2, "mean_A": 2.9}}}, "work_of_separation_J_m2": 3.86, "work_of_parting_one_layer_within_the_wire_J_m2": 3.1, "found_by": "learned potentials' searches over translations and the number of the wire's atoms, with the lowest forms relaxed in r²SCAN. The orientation and termination were chosen, and the interface was kept sharp."}, "in_the_perfect_crystal": [{"form": "interstitial", "r²SCAN": {"nearest_site_of_the_clean_cell_A": 1.79, "guest_to_neighbours_A": {"Cu": [1.91, 1.91, 1.91, 1.91, 1.91, 1.91]}, "guest_Voronoi_volume_A3": 7.0, "largest_move_of_the_host_A": 0.13, "guest_Bader_charge_e": -1.26}}, {"form": "off its site, with one Cu site left empty 1.6 Å away", "r²SCAN": {"site_without_the_guest": {"neighbours": "12 Cu at a mean 2.53 Å", "Voronoi_volume_A3": 11.4}, "guest_off_that_site_A": 1.63, "guest_to_neighbours_A": {"Cu": [1.88, 1.89, 1.89, 1.89, 1.98]}, "guest_Voronoi_volume_A3": 9.6, "largest_move_of_the_host_A": 0.1, "guest_Bader_charge_e": -1.16, "above_the_lowest_eV": 0.8}}], "at_the_interface": [{"form": "interstitial, on the plane", "such_places_per_nm2": 13.55, "r²SCAN": {"nearest_site_of_the_clean_cell_A": 1.39, "guest_to_neighbours_A": {"Cu": [1.9, 1.95], "Ta": [2.03, 2.05, 2.06]}, "guest_Voronoi_volume_A3": 9.0, "largest_move_of_the_host_A": 0.56, "guest_Bader_charge_e": -1.52, "segregation_energy_eV": -2.77}}, {"form": "in place of Cu, on the plane (the roomiest site)", "such_places_per_nm2": 13.55, "r²SCAN": {"site_without_the_guest": {"neighbours": "9 Cu at a mean 2.54 Å and 3 Ta at a mean 2.93 Å", "Voronoi_volume_A3": 12.6}, "guest_off_that_site_A": 1.32, "guest_to_neighbours_A": {"Cu": [1.9], "Ta": [2.0, 2.07, 2.09]}, "guest_Voronoi_volume_A3": 11.4, "largest_move_of_the_host_A": 0.3, "guest_Bader_charge_e": -1.48, "segregation_energy_eV": -2.42}}, {"form": "interstitial, on the plane", "such_places_per_nm2": 4.52, "r²SCAN": {"nearest_site_of_the_clean_cell_A": 1.87, "guest_to_neighbours_A": {"Cu": [2.01, 2.01, 2.02], "Ta": [2.09, 2.09, 2.09]}, "guest_Voronoi_volume_A3": 9.0, "largest_move_of_the_host_A": 0.15, "guest_Bader_charge_e": -1.62, "segregation_energy_eV": -2.28}}, {"form": "interstitial, on the plane", "such_places_per_nm2": 4.52, "r²SCAN": {"nearest_site_of_the_clean_cell_A": 1.89, "guest_to_neighbours_A": {"Cu": [2.02, 2.02, 2.02], "Ta": [2.08, 2.08, 2.08]}, "guest_Voronoi_volume_A3": 9.0, "largest_move_of_the_host_A": 0.15, "guest_Bader_charge_e": -1.62, "segregation_energy_eV": -2.24}}, {"form": "interstitial, 0.4 Å from the plane, towards the TaN", "such_places_per_nm2": 4.52, "r²SCAN": {"nearest_site_of_the_clean_cell_A": 1.51, "guest_to_neighbours_A": {"Cu": [1.86], "Ta": [1.95, 1.95, 1.95]}, "guest_Voronoi_volume_A3": 9.9, "largest_move_of_the_host_A": 0.35, "guest_Bader_charge_e": -1.56, "segregation_energy_eV": -1.37}}, {"form": "in place of Cu, 0.2 Å from the plane", "such_places_per_nm2": 4.52, "r²SCAN": {"site_without_the_guest": {"neighbours": "9 Cu at a mean 2.54 Å and 3 Ta at a mean 2.82 Å", "Voronoi_volume_A3": 12.3}, "guest_off_that_site_A": 0.92, "guest_to_neighbours_A": {"Cu": [2.07, 2.07, 2.08], "Ta": [2.15, 2.15, 2.16]}, "guest_Voronoi_volume_A3": 9.5, "largest_move_of_the_host_A": 0.5, "guest_Bader_charge_e": -1.55, "segregation_energy_eV": -1.2}}], "lowest_form": {"segregation_energy_eV": {"r²SCAN": -2.77, "PBEsol": -2.7, "RPBE": -2.75}, "agreement": "The methods agree on the sign. In r²SCAN, PBEsol and RPBE the interface binds the guest. They span 0.07 eV, or 3% of the largest."}, "cohesion": {"method": "The cell is parted between its two materials by 13 Å of vacuum, with a dipole correction, and relaxed. The change in the work of separation is the guest's energy on the faces less that in its lowest form at the interface (Rice and Wang's measure), so a positive one strengthens it and a negative one embrittles it. This is ideal brittle parting, with no plasticity, and it matters only as far as the guest gathers there. r²SCAN relaxed 6 of the potential's forms on the faces. The two materials stay joined at the cell's second interface.", "lab_check": "This sort missed its lab check, of the sign of a guest's effect on adhesion. With the guest in the lowest form that counted on either face, r²SCAN (in some cases r²SCAN+rVV10) had the right sign in 12 of 13 cases where it lowers a measured adhesion, and in 6 of 11 where it raises one (3 of 11 before we found values on oxides' faces unsound, and stopped counting them). With the guest kept on the wire's face those were 9 of 13 and 9 of 11. Most of the measurements are loose, and a bare face can be far more reactive than a real one.", "doubts": ["Some of these results are doubtful; see the notes after them."], "with_the_guest_on_the_face_of_the_wire": {"form": "added, 1.1 Å beyond the outermost plane of the face of Cu", "r²SCAN": {"guest_to_neighbours_A": {"Cu": [1.82, 1.82, 1.82]}, "largest_move_of_the_host_A": 0.16, "guest_Bader_charge_e": -0.98, "change_in_work_function_eV": 0.28, "segregation_energy_eV": -0.67}, "change_in_work_of_separation_eV_per_guest": {"r²SCAN": 2.1, "PBEsol": 1.99, "RPBE": 2.06}, "at_this_coverage": {"r²SCAN": {"J_m2": 0.51, "percent_of_the_clean_work": 13.1}}, "agreement": "The methods agree on the sign. In r²SCAN, PBEsol and RPBE it raises the work of this parting, which isn't the easiest. They span 0.11 eV, or 5% of the largest."}, "with_the_guest_on_the_face_of_the_other_material": {"form": "added, 1.2 Å beyond the outermost plane of the face of TaN", "r²SCAN": {"guest_to_neighbours_A": {"Ta": [2.02, 2.02, 2.02], "N": [2.66]}, "largest_move_of_the_host_A": 0.05, "guest_Bader_charge_e": -1.48, "change_in_work_function_eV": -0.02, "segregation_energy_eV": -4.79}, "change_in_work_of_separation_eV_per_guest": {"r²SCAN": -2.02, "PBEsol": -1.91, "RPBE": -1.97}, "at_this_coverage": {"r²SCAN": {"J_m2": -0.49, "percent_of_the_clean_work": -12.6}}, "agreement": "The methods agree on the sign. In r²SCAN, PBEsol and RPBE it lowers the work of separation of the interface. They span 0.11 eV, or 5% of the largest."}, "notes_on_the_results": {"doubts": ["In r²SCAN, on the faces, the cell without the guest is magnetic, which may be an artefact.", "The clean Cu parts more easily within itself, so this isn't where the joint would break, and its own atoms may also gain by staying on the other face."]}}, "structure": {"about": "The lowest form at the interface, relaxed in r²SCAN, in Å, from the guest outwards. The interface is normal to z.", "cell": [[7.585, 4.379, 0.0], [-7.585, 4.379, 0.0], [0.0, 0.0, 25.724]], "atoms": "N 0.00 0.00 0.00; Cu -0.79 0.84 -1.52; Cu 0.59 -1.36 -1.27; Ta 1.66 -0.01 1.18; Ta -0.88 1.47 1.12; Ta -0.87 -1.46 1.17; Cu 1.95 1.04 -1.22; N -0.05 0.01 2.63; Cu -2.14 -1.38 -1.16; Cu 0.47 3.08 -1.16; Cu 2.97 -1.31 -1.16; Cu -0.67 -0.66 -3.37; Ta 1.65 -2.90 1.14; Ta 1.66 2.94 1.15; Cu -3.23 1.01 -1.21; Ta -3.43 0.00 1.14; Cu -0.65 -3.38 -1.21; Cu 0.63 1.60 -3.33; Cu -1.92 3.03 -1.16; Cu 1.86 -0.57 -3.30; N 2.49 -1.45 2.62; N 2.48 1.47 2.62; N -0.05 -2.92 2.61; N -0.05 2.93 2.60; N -2.57 -1.45 2.61; N -2.57 1.47 2.60; Cu -1.95 1.61 -3.39; Ta 1.64 0.01 4.04; Ta -0.89 -1.45 4.04; Cu 0.62 -2.80 -3.32; Ta -0.89 1.48 4.03; Ta 4.15 1.51 1.11; Ta 4.18 -1.46 1.13; Cu -3.18 -0.57 -3.26; Cu 4.45 0.68 -1.26; Cu -1.92 -2.80 -3.29; Cu -4.49 -1.27 -1.14; Cu 3.18 1.60 -3.29; Cu -0.66 3.78 -3.27; Ta 1.64 -2.91 4.03; Ta 1.63 2.93 4.03; Ta -3.42 0.01 4.03; Cu 0.64 0.10 -5.38; N -0.06 0.02 5.48; Cu 4.39 -0.65 -3.31; N 5.01 0.01 2.59; Cu -1.89 0.10 -5.39; N -5.10 0.02 2.61; Cu -4.47 1.60 -3.31; Cu -0.62 -2.11 -5.38; Cu -0.62 2.30 -5.38; Cu -5.73 0.77 -1.29; Ta 4.17 -1.45 4.03; Ta 4.17 1.47 4.02; Cu 1.90 -2.08 -5.37; Cu 1.92 2.29 -5.37; N 2.48 -1.45 5.48; N 2.48 1.48 5.48; N -0.05 -2.91 5.48; N -0.06 2.94 5.48; Cu 3.17 0.11 -5.36; N -2.58 -1.44 5.48; N -2.58 1.48 5.48; Cu -3.14 -2.07 -5.35; Cu -5.71 -0.65 -3.30; Cu -3.17 2.30 -5.40; Ta 6.70 -0.02 1.12; Cu -4.41 0.11 -5.34; Ta 1.63 0.02 6.92; Ta -0.90 -1.44 6.92; Ta -0.90 1.48 6.92; N 5.00 0.02 5.47; N -5.11 0.02 5.48; Cu -0.59 0.82 -7.43; Cu 0.67 -1.38 -7.43; Ta 1.63 -2.90 6.92; Ta 1.63 2.94 6.92; Cu 1.94 0.81 -7.43; Ta -3.43 0.02 6.92; Cu -1.85 -1.38 -7.43; Ta 6.69 0.01 4.02; Cu 5.70 0.10 -5.35; Cu 0.68 3.00 -7.42; Cu -3.12 0.81 -7.43; Ta 4.15 -1.44 6.92; Cu 3.20 -1.37 -7.43; Ta 4.15 1.48 6.92; Cu -1.86 3.00 -7.43; Cu -0.59 -3.58 -7.42; N -0.07 0.03 8.34; Cu 4.47 0.82 -7.41; Cu -4.38 -1.37 -7.42; Cu -6.94 0.10 -5.35; N 2.47 -1.44 8.34; N 2.46 1.48 8.34; N -0.07 -2.90 8.34; N -0.06 2.94 8.34; N -2.59 -1.44 8.34; N -2.60 1.48 8.34; Cu -5.65 0.81 -7.41; Cu -0.55 -0.66 -9.48; Ta 6.68 0.02 6.92; Cu 0.71 1.53 -9.48; Cu 1.97 -0.67 -9.48; N 4.99 0.03 8.34; Cu -1.83 1.52 -9.48; N -5.12 0.03 8.34; Cu 0.70 -2.86 -9.47; Ta 1.61 0.00 9.81; Ta -0.88 -1.44 9.81; Ta -0.92 1.50 9.81; Cu -3.08 -0.67 -9.48; Cu -1.82 -2.86 -9.48; Cu 3.23 1.52 -9.47; Cu -0.55 3.70 -9.47; Ta 1.61 -2.87 9.81; Ta 1.65 2.94 9.81; Ta -3.45 0.00 9.81; Cu 4.50 -0.66 -9.48; Cu -4.35 1.53 -9.48; Ta 4.14 1.51 9.81; Ta 4.17 -1.44 9.81; Cu -5.61 -0.66 -9.47; Cu 0.78 0.04 -11.53; Cu -1.79 0.05 -11.54; Cu -0.54 -2.11 -11.53; Cu -0.55 2.20 -11.53; Ta 6.67 0.00 9.81; Cu 1.98 -2.18 -11.53; Cu 1.99 2.27 -11.54; Cu 3.27 0.05 -11.54; Cu -3.08 -2.18 -11.53; Cu -0.40 0.60 12.13; Cu -3.07 2.27 -11.54; Cu 0.78 -1.44 12.09; Cu -4.28 0.04 -11.53; Cu 2.13 0.90 12.13; Cu -1.92 -1.43 12.13; Cu 0.61 2.95 12.13; Cu -2.93 0.90 12.13; Cu -1.75 2.94 12.09; Cu 3.13 -1.43 12.13; Cu -0.40 -3.48 12.13; Cu -4.28 -1.44 12.09; Cu 5.84 0.04 -11.53; Cu 4.65 0.60 12.13; Cu -5.46 0.60 12.13; Cu -6.84 0.04 -11.54"}, "run_times": ["relaxations with the learned potential PET-MAD, which propose the guest's sites, 3 runs (108 to 147 atoms): 114 to 466 s each on 16 vCPUs (AMD EPYC).", "r²SCAN relaxation, 3 runs (108 to 109 atoms): 95 to 154 s each on 8 vCPUs (AMD EPYC).", "r²SCAN single point, with a search for lower electronic states, in the DFT code, 11 runs (108 to 148 atoms): 36 to 244 s each on one H200.", "r²SCAN single point, with a search for lower electronic states, in the DFT code, 2 runs (108 to 109 atoms): 411 to 414 s each on 16 vCPUs (AMD EPYC).", "PBEsol stresses of the perfect crystal, for its lattice, in the DFT code (1 atoms): 4 s on 16 vCPUs (AMD EPYC).", "PBEsol single point, with a search for lower electronic states, in the DFT code, 6 runs (108 to 148 atoms): 22 to 85 s each on one H200.", "RPBE stresses of the perfect crystal, for its lattice, in the DFT code (1 atoms): 5 s on 16 vCPUs (AMD EPYC).", "RPBE single point, with a search for lower electronic states, in the DFT code, 5 runs (109 to 148 atoms): 30 to 88 s each on one H200.", "RPBE single point, with a search for lower electronic states, in the DFT code (108 atoms): 30 s on one H100.", "r²SCAN relaxation, in which at least one calculation stopped for want of memory, 9 runs: 510 to 2,831 s each on 8 vCPUs (AMD EPYC, Intel Xeon).", "r²SCAN relaxation, 7 runs (147 to 148 atoms): 336 to 597 s each on 16 vCPUs (AMD EPYC, Intel Xeon).", "r²SCAN relaxation, 10 runs (147 to 148 atoms): 17 to 31 s each on one H200.", "PBEsol single point, with a search for lower electronic states, in the DFT code (147 atoms): 542 s on 16 vCPUs (AMD EPYC).", "RPBE single point, with a search for lower electronic states, in the DFT code (147 atoms): 888 s on 16 vCPUs (AMD EPYC).", "r²SCAN single point, with a search for lower electronic states, in the DFT code, in which at least one calculation stopped for want of memory (147 atoms): 4,611 s on 16 vCPUs (AMD EPYC)."]}